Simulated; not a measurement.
{"formula": "Sc6RuSn2", "space_group": "P-62m", "property": "optical response and colour of a metal", "method": {"name": "r²SCAN", "program": "dft", "known_error": "In our tests on 21 metals, its reflectance near 633 nm missed the measured one by 4 percentage points in the median, but by 19 to 28 in copper, TiN and AuAl₂, and in an earlier test by 38 in VN."}, "notes": ["The spectrum is that of independent particles, without local fields or spin–orbit coupling. The free electrons' damping isn't calculated, but taken as 0.1 eV. The transitions between bands are smeared by 0.1 eV, and their lifetimes, which would smooth peaks and dips, are left out.", "A reflectance is a flat surface's at normal incidence, and the colour is that of its mirror reflection in daylight. They and ε are means over polarisations. The film is free-standing and has that mean ε, and the sunlight is AM1.5G. The sphere is far smaller than the wavelength, and a value for a range is a mean over photon energy. The dip is the lowest clear local minimum from 390 to 750 nm, and its place is only rough.", "These are the figures of the magnetic order that is given, and can change much with that order. The plasma energy and colour can be far off if the moments are false.", "The lowest plasmon is taken as the first energy at which ε₁ rises through zero with an ε₂ under 2, or under 5 if that zero is sharp. The strongest peak of energy loss can lie far higher. Over 8 eV ε₁ often grazes zero, so the plasmon can be many eV wide, and another zero could have counted. Its energy hasn't been tested against measurement."], "caution": "The crystal's structure or ground state is in some doubt; see the notes after the results.", "structure": {"cell": {"a": 7.662, "c": 3.987}, "sites": [["Sc", "3f", 0.3982, 0, 0], ["Sc", "3g", 0.7622, 0, 0.5], ["Ru", "1a", 0, 0, 0], ["Sn", "2d", "1/3", "2/3", 0.5]], "relaxed_in": "r²SCAN", "starting_structure": "a calculated one from the Alexandria database"}, "values": {"unscreened_plasma_energy_of_free_electrons_eV": 1.78, "least_unscreened_plasma_energy_over_polarisations_eV": 1.34, "polarisation_of_plasmon_and_onset": "along c", "lowest_plasmon_eV": 14.04, "interband_onset_eV": null, "reflectance_percent": {"450 nm": 45, "550 nm": 45, "633 nm": 44, "650 nm": 43}, "permittivity_at_633_nm": {"ε1": 5.4, "ε2": 14}, "dip_in_reflectance": {"wavelength_nm": 430, "reflectance_percent": 43}, "interband_ε2": {"0.5 eV": 58, "0.75 eV": 48, "1 eV": 33, "1.25 eV": 24, "1.5 eV": 17, "2 eV": 15, "3 eV": 14, "5 eV": 8.0}, "colour_CIELAB": {"L*": 73, "a*": -2, "b*": 0, "C*": 2}, "sunlight_absorbed_by_an_opaque_piece_percent": 49, "daylight_through_a_10_nm_film_percent": 29, "width_of_hyperbolic_range_eV": 0.0, "absorption_of_a_small_sphere_in_water_um2_per_um3": {"400 to 700 nm": 15, "700 to 1350 nm": 7.0}, "mean_interband_ε2_from_800_to_2500_nm": 34}, "ground_state": {"method": "r²SCAN", "program": "dft", "energy_above_hull_meV_per_atom": 32, "magnetic_order": "ferromagnetic"}, "notes_on_the_results": {"notes": ["The free electrons' plasma energy is 1.78 eV (1.3 across c and 2.4 along c). The plasmon is given for light polarised along c, where the crystal conducts best. That polarisation's ε₁ first rises through zero at 1.22 eV, but with an ε₂ of 15 that is too damped to count as a plasmon. The lowest zero that is sharp, or has little loss, is the plasmon at 14.04 eV.", "For light polarised along c, the ε₂ of the transitions between bands is already over 1 at 0.3 eV, the lowest energy that is looked at, so no onset is given. A clear window, in which it stays under 1 just above the plasmon, is looked for only where the plasmon lies under 5 eV.", "At 633 nm, depending on the polarisation, it reflects 43% across c and 45% along c, a contrast of 3 points by the unrounded values.", "The absorption of a small sphere of it in water has no strong, clear peak between 0.5 and 5 eV, but rises to 60 μm² per μm³ by 5 eV. The sphere's plasmon needs ε₁ near −3.5 and a small ε₂.", "From 0.3 eV, the lowest energy that is looked at, to 0.96 eV, ε₁ is negative for one polarisation and positive for another, and that is the widest of several such stretches. But to count as hyperbolic it has to be larger in size than ε₂ in both, and no such range is 0.05 eV wide. Within that stretch it comes nearest at 0.44 eV, where ε is 30 + 66i across c and −19 + 68i along c.", "The remaining notes are on the crystal's structure and ground state.", "DFT often gives a metal weak moments that the real one lacks, so this one's may not be real."]}, "run_times": {"this_property": ["r²SCAN single point with independent-particle optics (9 atoms, 637 k-points, 149 bands, k·p interpolation between the k-points, spin-polarised): 58 s on 16 vCPUs (AMD EPYC)."]}}